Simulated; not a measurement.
{"formula": "P2S7", "space_group": "P2_1/c", "property": "Seebeck coefficient against doping and temperature", "of": {"carriers": "electrons"}, "method": {"name": "Boltzmann equation at a constant relaxation time, on HSE06's bands with spin–orbit coupling, as our own script fitted them to its levels and r²SCAN's", "program": "The DFT code and BoltzTraP2 26.3.1", "known_error": "In our only tests with gaps over 1 eV in r²SCAN, on three oxides and TiCoSb, whose gaps reach 2.2 eV, it fell short of all 14 measured coefficients, typically by a third. Our checks add no k-points between the lines that a note describes, so a value can occasionally be off by several times what they show, above all where many bands cross near an edge, as in a supercell."}, "notes": ["Each mass is that of one parabolic band with as many electrons and the same conductivity or Seebeck coefficient.", "The values without an axis are for grains of all orientations side by side. In so low a symmetry the axes are the conductivity's principal ones, which are found anew at each doping and temperature.", "While one sign of carrier conducts, the coefficient depends on how the relaxation time changes with energy, and not on its length. The second set of values has scattering in proportion to the density of states, which in doped crystals missed measurements by more, nearly always falling short, and sometimes had the wrong sign.", "The highest power factor is sought among the dopings of 10¹⁷ to 10²¹ per cm³ that give the coefficient the carriers' own sign, and leave the Fermi level within 0.5 eV of the gap.", "Doping only moves the Fermi level in the static crystal's bands, which is crude at 10²¹ per cm³. Phonon drag and polarons are left out, and whether the crystal can be so doped or so heated isn't calculated.", "The remaining notes are on the crystal's structure and ground state.", "The gap in r²SCAN+rVV10 is typically 20 to 30% too narrow, by our tests."], "structure": {"cell": {"a": 6.506, "b": 10.755, "c": 12.64, "beta": 93.64}, "sites": [["P", "4e", 0.02, 0.1824, 0.1005], ["P", "4e", 0.3432, 0.7059, 0.8197], ["S", "4e", 0.0325, 0.6461, 0.8224], ["S", "4e", 0.0766, 0.2204, 0.9414], ["S", "4e", 0.1533, 0.6571, 0.1058], ["S", "4e", 0.2336, 0.0708, 0.1548], ["S", "4e", 0.2875, 0.6205, 0.3942], ["S", "4e", 0.404, 0.7404, 0.6605], ["S", "4e", 0.4476, 0.0969, 0.6187]], "relaxed_in": "r²SCAN+rVV10", "starting_structure": "a calculated one from the Materials Project"}, "values": {"net_doping_per_cm3": [1e+18, 1e+19, 1e+20, 1e+21], "seebeck_coefficient_microvolt_per_K": {"300 K": [-607, -409, -214, -49], "600 K": [-677, -479, -282, -96], "900 K": [-714, -516, -318, -124]}, "seebeck_coefficient_with_scattering_by_density_of_states_microvolt_per_K": {"300 K": [-569, -372, -180, -19], "600 K": [-639, -441, -244, -55], "900 K": [-679, -480, -282, -88]}, "seebeck_coefficient_by_axis_microvolt_per_K": {"best conducting": {"300 K": [-613, -415, -221, -52], "600 K": [-682, -484, -287, -99], "900 K": [-718, -519, -321, -125]}, "second": {"300 K": [-590, -392, -194, -19], "600 K": [-649, -451, -253, null], "900 K": [-689, -491, -293, null]}, "third": {"300 K": [-606, -408, -217, -67], "600 K": [-693, -495, -299, -121], "900 K": [-734, -536, -338, -146]}}, "conductivity_over_relaxation_time_1e18_per_ohm_m_s": {"300 K": [0.018, 0.18, 1.8, 12], "600 K": [0.014, 0.14, 1.4, 10], "900 K": [0.01, 0.1, 1.0, 8.1]}, "conductivity_over_relaxation_time_by_axis_1e18_per_ohm_m_s": {"best conducting": {"300 K": [0.038, 0.38, 3.7, 28], "600 K": [0.03, 0.3, 3.0, 23], "900 K": [0.023, 0.23, 2.3, 18]}, "second": {"300 K": [0.012, 0.12, 1.2, 5.2], "600 K": [0.0078, 0.078, 0.74, 4.4], "900 K": [0.0052, 0.052, 0.5, 3.4]}, "third": {"300 K": [0.0046, 0.045, 0.43, 3.4], "600 K": [0.0037, 0.037, 0.36, 3.0], "900 K": [0.003, 0.03, 0.3, 2.6]}}, "fermi_level_above_the_conduction_band_bottom_eV": {"300 K": [-0.12, -0.06, 0.0, 0.12], "600 K": [-0.3, -0.18, -0.06, 0.1], "900 K": [-0.51, -0.33, -0.14, 0.07]}, "conductivity_mass_in_electron_masses": {"300 K": [1.5, 1.5, 1.6, 2.3], "600 K": [2.0, 2.0, 2.1, 2.8], "900 K": [2.7, 2.7, 2.8, 3.5]}, "seebeck_mass_in_electron_masses": {"300 K": [2.4, 2.4, 2.3, 1.6], "600 K": [2.1, 2.1, 2.0, 1.7], "900 K": [1.8, 1.8, 1.8, 1.6]}, "highest_power_factor_over_relaxation_time_1e10_W_per_m_K2_s": {"300 K": 8.6, "600 K": 14, "900 K": 15}, "doping_at_that_power_factor_per_cm3": {"300 K": 2e+20, "600 K": 3e+20, "900 K": 4e+20}, "seebeck_coefficient_at_that_power_factor_microvolt_per_K": {"300 K": -168, "600 K": -182, "900 K": -191}, "gap_of_these_bands_eV": 2.96}, "ground_state": {"method": "r²SCAN+rVV10", "program": "dft", "energy_above_hull_meV_per_atom": 0, "magnetic_order": "none"}, "notes_on_the_results": {"notes": ["The bands are r²SCAN's, corrected by a fit to HSE06's own levels at 33 k-points. Near the edges the fit misses a point that is left out of it by about 3 meV, on average.", "The bands have a gap of 2.96 eV, against a gap of 2.27 eV in r²SCAN with spin–orbit coupling.", "The sums count the calculated bands' states within 1.2 eV of the band edges, with BoltzTraP2's limit on the Fermi function's argument (fd._FD_XMAX) set to 60. For the second set, our script finds the mean squared velocity at each energy in bins of 0.005 meV, on up to eight randomly shifted k-meshes.", "BoltzTraP2 interpolated the bands from 169 k-points that symmetry leaves distinct, and misses further points near the edges by about 2 meV. The crystal's lattice planes lie up to 12.6 Å apart, so each k-point near a band edge was put on a line of 12 across the zone, at right angles to those planes. As a check, the sums were repeated with lines of half as many, and with a Fourier series that is smoother from one line to the next, each time with other random shifts. That changes the given tables of Seebeck coefficients and conductivities by 5% or less, with a coefficient's size taken as at least 86 μV/K and at most 500. Any that it changes by over 5%, or doesn't give, is null, as is an axis's coefficient wherever its conductivity is. So is any mass or power factor that rests on one, or itself changes by over 10%, or whose best doping isn't settled."]}, "run_times": {"this_property": ["r²SCAN single point (36 atoms, 12 k-points): 14 s on 4 vCPUs (AMD EPYC).", "r²SCAN single point (36 atoms, 54 k-points): 11 s on 16 vCPUs (AMD EPYC).", "r²SCAN single point with band energies, 3 runs (36 atoms, 12 k-points): from 10 s (bands at 9 k-points) to 25 s (bands at 61 k-points) on 16 vCPUs (AMD EPYC), summing to 51 s.", "r²SCAN+SOC single point with band energies, 4 runs (36 atoms, 12 k-points): from 20 s (bands at 5 k-points) to 1.7 min (bands at 61 k-points) on 16 vCPUs (AMD EPYC), summing to 3.0 min.", "Gaussian-process model of a hybrid's correction to the bands, 3 runs: 1 to 2 s each on 4 vCPUs (Intel Xeon), summing to 5 s.", "HSE06+SOC single point with band energies, 3 runs (36 atoms, 4 k-points, light settings): from 2.6 min to 3.3 min (both of those: bands at 9 k-points) on 32 vCPUs (AMD EPYC), summing to 9.2 min.", "r²SCAN+SOC single point with band energies, 2 runs (36 atoms, 12 k-points): 3.1 min (bands at 56 k-points) and 3.7 min (bands at 57 k-points) on 16 vCPUs (Intel Xeon).", "BoltzTraP2, band interpolation and Boltzmann transport, 3 runs (36 atoms, 30 bands): from 13 s to 14 s (both of those: 169 irreducible k-points) on 4 vCPUs (AMD EPYC), summing to 41 s.", "Together these used 7.8 vCPU-hours."]}}